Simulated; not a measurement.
{"fragment": "CH3NCCH2", "formula": "C3H5N", "face": "Ni₂Al₃(10-11)", "about": "Part of a network of reactions for the thermal atomic layer deposition of Ni2Al3 on itself. The slab was cut from the crystal at rev-vdW-DF2's lattice (a = 4.023, c = 4.895 Å), and is 8.5 Å thick, with its lowest 56% of atoms held and Al outermost. In rev-vdW-DF2 it had the lowest surface energy of 27 endings of 9 low-index faces that aren't polar, each in its smallest cell, at chemical potentials midway between those of the film's equilibria with its two neighbouring solids. In rev-vdW-DF2's tests of this slab with Cl, CO and an adatom, a finer k-mesh than the energies' moved an energy of adsorption by up to 0.01 eV (0.9%), a wider cell (where the site was the same) by 0.01 eV (0.9%), and more held layers by 0.04 eV (2.9%), where the percentages are of those energies' mean size.", "method": "Plane-wave PAW DFT. rev-vdW-DF2 made the structures and vibrations, from starts that learned potentials proposed, and r²SCAN+rVV10, optB88-vdW and RPBE are single points on those structures. optB88-vdW is close kin to rev-vdW-DF2, so their agreement shows little, and RPBE has no dispersion, so it binds large fragments too weakly. A star marks what is adsorbed. Each fragment is alone in its cell on a clean face, where a film that grows is crowded and rough. Energies are electronic, with no zero-point energy unless they say so. The slab is Al60Ni30, with its lowest 50 atoms held, in a cell of 1.21 nm² by 25 Å, with a dipole correction. Its k-mesh is 2×2 shifted for structures and 3×3 for energies, which are extrapolated from a Gaussian smearing of 0.2 eV. Each energy had a search for lower electronic states. rev-vdW-DF2's also tested for a magnet, and the other methods have spin only where it found one. Free molecules and solids were relaxed in rev-vdW-DF2 too, in cells and meshes of their own, and each method has one cutoff for them and the slab. Atoms count as bonded within 1.22 times the sum of their covalent radii plus 0.1 Å, and hollows of different stacking aren't told apart. Wavenumbers are with the slab held still, so by the reduced mass the stretch of a bond to one of its atoms is too low, by up to about half where that atom is much the lighter.", "search": "The learned potential PET-MAD relaxed 112 starts, which were made by docking it at random sites. It then tried 64 changes to the lowest. Another learned potential relaxed 144 more starts. DFT relaxed 5 of the proposed structures.", "known_errors": ["Against 9 binding energies of H, O and small molecules on Ru, Rh and Ir, derived from measurements, the mean absolute error was 0.33 eV (29% of the mean size) in rev-vdW-DF2, 0.49 (43%) in r²SCAN+rVV10, 0.33 (29%) in optB88-vdW and 0.29 (25%) in RPBE. In rev-vdW-DF2, all of them were too strong. RPBE's error is mostly that of NH₃ and two alkanes, which it binds too weakly or not at all. In rev-vdW-DF2, 7 differences between them of over 0.2 eV (0.61 on average) were 25% off, and 100% had the right sign. So rev-vdW-DF2 missed our pass mark (0.2 eV and 25%, with differences under 50% off and 85% right in sign). Trends between faces are barely tested. No measured case had a halogen, a precursor or a large ligand, or was on Mo or a compound.", "A random 75 early fragments were searched again, about three times as hard and from another seed. In rev-vdW-DF2 that found a state over 0.1 eV lower (3% of a mean formation energy) in 6 of them, by at most 0.8 eV. The larger ones among them had had about 50 to 65 starts on PET-MAD, where later ones have 112."], "adsorption_energy_eV": {"reaction": "CH3NCCH2(g) → CH3NCCH2*", "rev-vdW-DF2": -3.22, "r²SCAN+rVV10": -3.4, "optB88-vdW": -3.29, "RPBE": -2.32, "range": "1.08 eV, 35% of their mean size (0.18 eV without RPBE)", "signs": "agree"}, "formation_energy_eV": {"reaction": "3 CH4(g) + NH3(g) → CH3NCCH2* + 5 H2(g)", "rev-vdW-DF2": 1.89, "r²SCAN+rVV10": 2.29, "optB88-vdW": 1.74, "RPBE": 3.05, "range": "1.31 eV, 58% of their mean size (0.55 eV without RPBE)", "signs": "agree"}, "desorption": {"about": "Whole, by detailed balance with an ideal gas, assuming that every collision sticks with no barrier, on 15 sites a nm². It may react sooner. The adsorbate's atoms vibrate harmonically on a rigid slab, with imaginary modes and those under 50 cm⁻¹ raised to that, which understates the entropy of what is loosely bound.", "°C": [200, 300, 400], "rev-vdW-DF2_zero_point_change_on_adsorbing_eV": 0.07, "free_energy_of_adsorption_at_10_Pa_eV": {"rev-vdW-DF2": [-1.74, -1.44, -1.15], "r²SCAN+rVV10": [-1.93, -1.63, -1.33], "optB88-vdW": [-1.81, -1.52, -1.22], "RPBE": [-0.85, -0.55, -0.25]}, "log10_rate_constant_per_s": {"rev-vdW-DF2": [-14.5, -8.7, -4.6], "r²SCAN+rVV10": [-16.5, -10.3, -6.0], "optB88-vdW": [-15.3, -9.3, -5.2], "RPBE": [-5.0, -0.8, 2.1], "range": [11.5, 9.5, 8.1], "range_without_RPBE": [2.0, 1.6, 1.4]}}, "in_rev-vdW-DF2": {"bonded": "C to 1 Al (×2); N to 1 Al", "bonds_to_the_slab_Å": {"C1–Al(s)": [2.2], "C4–Al(s)": [2.04], "N5–Al(s)": [1.95]}, "own_bonds_Å": {"C1–H2": 1.1, "C1–H3": 1.1, "C1–C4": 1.43, "C4–N5": 1.34, "N5–C6": 1.47, "C6–H7": 1.1, "C6–H8": 1.1, "C6–H9": 1.11}, "bader_charge_e": -1.6, "bader_charges_e": {"C1": -0.49, "H2": 0.01, "H3": 0.01, "C4": -0.09, "N5": -1.37, "C6": 0.31, "H7": 0.01, "H8": 0.01, "H9": -0.01}, "work_function_eV": {"clean": 3.87, "with_it": 3.72}, "largest_move_of_a_slab_atom_Å": 0.42, "wavenumbers_cm-1": "99 157 190 221 249 282 331 373 521 661 715 846 923 1021 1070 1131 1167 1333 1396 1428 1431 1437 2870 2964 2974 3014 3042", "poses_and_their_eV_above_it_on_the_structures_mesh": [["C to 1 Al (×2); N to 1 Al", 0.0], ["C to 1 Al (×2); N to 1 Al", 0.23], ["C to 1 Al; C to 2 Al; N to 2 Al", 0.29], ["C to 1 Al; C to 2 Al; N to 1 Al", 0.31], ["C to 1 Al; C to 2 Al; N to 2 Al", 0.33]], "structure_Å": "C1 0.00 0.00 2.27; H2 -0.47 -0.60 3.06; H3 -0.20 1.08 2.38; C4 1.28 -0.35 1.75; N5 1.91 -1.52 1.96; C6 1.44 -2.40 3.03; H7 1.33 -1.85 3.98; H8 2.16 -3.22 3.17; H9 0.46 -2.86 2.79; Al(s) -0.86 -0.26 0.27; Al(s) 1.91 0.66 0.09; Al(s) 2.45 -2.21 0.22"}, "run_times": ["a search for a fragment's poses with the learned potential PET-MAD (99 atoms): 660 s on 16 vCPUs (AMD EPYC).", "relaxations with a learned potential, and not DFT (99 atoms): 24 s on one shared H100.", "rev-vdW-DF2 relaxation of a slab, 6 runs (90 to 99 atoms): 31 to 182 s each on 16 vCPUs (AMD EPYC, Intel Xeon).", "rev-vdW-DF2 single point on a slab, with a search for lower electronic states, 3 runs (90 to 99 atoms): 43 to 829 s each on 16 vCPUs (Intel Xeon).", "r²SCAN+rVV10 single point on a slab, with a search for lower electronic states, 2 runs (90 to 99 atoms): 135 s each on 16 vCPUs (AMD EPYC).", "optB88-vdW single point on a slab, with a search for lower electronic states, 2 runs (90 to 99 atoms): 32 to 55 s each on 16 vCPUs (AMD EPYC).", "RPBE single point on a slab, with a search for lower electronic states, 2 runs (90 to 99 atoms): 42 to 74 s each on 16 vCPUs (AMD EPYC, Intel Xeon).", "rev-vdW-DF2 force constants of an adsorbate by finite differences in the DFT code, 2 runs (99 atoms): 304 to 415 s each on 16 vCPUs (AMD EPYC)."]}